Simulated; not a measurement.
{"formula": "Al17O21N3", "space_group": "P1", "property": "point defect", "of": {"defect": "N on Al's site", "site": ["Al", "1a", 0.744, 0.3687, 0.505]}, "method": {"name": "r²SCAN supercell at one k-point, searched from several starting structures in PBEsol, corrected for its size, and set against HSE06's band edges", "program": "VASP 6.6.1, with our DFT code for the band edges and the permittivity, and pydefect 0.10.1 for the correction"}, "notes": ["Charges from +2 to −4 were calculated, in a supercell of 82 atoms whose images lie 9.6 Å apart. There, at one mean-value k-point, away from Γ, VASP relaxed 31 defect structures with PBEsol, and then, with r²SCAN, the best at each charge that the defect held. A relaxation stops, often at its first step in the second functional, once it is predicted to gain under 4 meV more in the first or 8 meV in the second, and that gain is counted. One that runs out of steps may have up to 50 meV left. The size correction (after Kumagai and Oba) uses a static permittivity of 8.9 to 9.5 by axis. Of three sites it is on the one that is lowest at a charge of +2, by 2.08 and 4.04 eV in PBEsol. Its other charges were started only there, and on another site its levels may differ. Of the 17 sites that Al has, only three were calculated.", "The remaining notes are on the crystal's structure and ground state.", "The gap in r²SCAN is typically 20 to 30% too narrow, by our tests."], "caution": "Some of these results are doubtful; see the notes after them.", "values": {"host_band_gap_eV": 5.87, "stable_charges": [1, 0, -1, -2, -3, -4], "further_charges_may_be_stable": true, "transition_levels": [{"charges": "+1/0", "above_valence_band_eV": 1.08, "below_conduction_band_eV": 4.79}, {"charges": "0/-1", "above_valence_band_eV": 3.24, "below_conduction_band_eV": 2.63}, {"charges": "-1/-2", "above_valence_band_eV": 3.77, "below_conduction_band_eV": 2.1}, {"charges": "-2/-3", "above_valence_band_eV": 3.85, "below_conduction_band_eV": 2.02}, {"charges": "-3/-4", "above_valence_band_eV": 5.63, "below_conduction_band_eV": 0.24}], "formation_energy_with_fermi_level_at_valence_band_top_eV": {"+1": 5.77, "0": 6.85, "-1": 10.09, "-2": 13.86, "-3": 17.71, "-4": 23.34}, "formation_energy_with_fermi_level_in_mid_gap_eV": 6.85, "growth_for_these_energies": {"favours_the_defect": "most", "chemical_potentials_from_elements_at_0_K_eV": {"N": -1.03, "Al": -2.23}, "in_equilibrium_with": ["the phases into which the crystal would decompose, in its place", "N₂ gas at 1000 K and 1 bar", "solid AlN from the Materials Project"]}, "opposite_growth": {"chemical_potentials_from_elements_at_0_K_eV": {"N": -3.26, "Al": 0.0}, "in_equilibrium_with": ["the phases into which the crystal would decompose, in its place", "elemental Al", "solid AlN from the Materials Project"], "adds_to_formation_energy_eV": 4.46}, "unpaired_electrons": {"+1": 1, "0": 0, "-1": 1, "-2": 2, "-3": 1, "-4": 0}, "capture_of_a_carrier": {"charge_before": -1, "captures": "hole", "zero_phonon_line_eV": 3.24, "relaxation_energy_eV": 1.62, "mean_phonon_energy_meV": 97, "huang_rhys_factor": 16.6, "classical_barrier_to_nonradiative_capture_eV": 0.41, "emission_peak_if_radiative_eV": 1.62, "emission_width_at_300_K_eV": 0.96}}, "structure": {"cell": {"a": 5.656, "b": 7.923, "c": 9.643, "alpha": 66.24, "beta": 73, "gamma": 89.6}, "sites": [["Al", "1a", 0, 0, 0], ["Al", "1a", 0.0035, 0.9971, 0.5058], ["Al", "1a", 0.0824, 0.7012, 0.8335], ["Al", "1a", 0.1705, 0.1707, 0.6706], ["Al", "1a", 0.1809, 0.6571, 0.1637], ["Al", "1a", 0.2632, 0.6252, 0.5082], ["Al", "1a", 0.3358, 0.3366, 0.8489], ["Al", "1a", 0.3517, 0.3309, 0.3306], ["Al", "1a", 0.419, 0.0327, 0.1677], ["Al", "1a", 0.5026, 0.9963, 0.5072], ["Al", "1a", 0.5951, 0.9652, 0.8413], ["Al", "1a", 0.6521, 0.6619, 0.6833], ["Al", "1a", 0.6692, 0.6589, 0.1627], ["Al", "1a", 0.744, 0.3687, 0.505], ["Al", "1a", 0.8243, 0.3295, 0.8465], ["Al", "1a", 0.8287, 0.8228, 0.3447], ["Al", "1a", 0.9233, 0.294, 0.1779], ["O", "1a", 0.0096, 0.2475, 0.0021], ["O", "1a", 0.0145, 0.2391, 0.5029], ["O", "1a", 0.1456, 0.904, 0.1723], ["O", "1a", 0.1682, 0.4164, 0.1891], ["O", "1a", 0.1678, 0.4046, 0.6833], ["O", "1a", 0.1694, 0.9242, 0.6612], ["O", "1a", 0.3206, 0.089, 0.843], ["O", "1a", 0.3272, 0.0814, 0.3427], ["O", "1a", 0.338, 0.5754, 0.8327], ["O", "1a", 0.3429, 0.5828, 0.3256], ["O", "1a", 0.4944, 0.7577, 0.0202], ["O", "1a", 0.504, 0.2407, 0.9958], ["O", "1a", 0.6619, 0.4175, 0.6837], ["O", "1a", 0.6679, 0.4205, 0.1813], ["O", "1a", 0.6804, 0.9111, 0.6662], ["O", "1a", 0.6897, 0.9046, 0.1726], ["O", "1a", 0.8415, 0.0676, 0.3468], ["O", "1a", 0.8399, 0.5764, 0.8219], ["O", "1a", 0.8477, 0.5951, 0.326], ["O", "1a", 0.9982, 0.7589, 0.5003], ["O", "1a", 1.0001, 0.7455, 0.0138], ["N", "1a", 0.4823, 0.2355, 0.5063], ["N", "1a", 0.5239, 0.7585, 0.506], ["N", "1a", 0.8615, 0.0944, 0.8359]], "relaxed_in": "r²SCAN", "starting_structure": "a calculated one from the Materials Project"}, "ground_state": {"method": "r²SCAN", "program": "our DFT code", "energy_above_hull_meV_per_atom": 52, "magnetic_order": "none"}, "notes_on_the_results": {"notes": ["Aligned by the mean electrostatic potential, HSE06's valence-band top lies 0.80 eV below r²SCAN's, and its conduction-band bottom 0.07 eV above r²SCAN's, whose gap is 4.99 eV with the supercell's settings. Unless it is said below, a deep level stays put while those edges move, so its depth changes by that edge's shift.", "At a charge of +1, with one unpaired electron and 61% of the atoms' spin on one N, it has 1 N at 1.14 Å, where Al had 1 N at 1.82 Å and 3 O at 1.84 to 1.86 Å (of which 3 O are now 2.22 to 2.32 Å away), and lies 0.4 Å off the site. At a charge of 0, it has 1 N at 1.15 Å, where Al had 1 N at 1.82 Å and 3 O at 1.84 to 1.86 Å (of which 3 O are now 2.19 to 2.32 Å away), and lies 0.4 Å off the site. At a charge of −1, with one unpaired electron and 70% of the atoms' spin on one N, it has 1 N at 1.22 Å, where Al had 1 N at 1.82 Å and 3 O at 1.84 to 1.86 Å (of which 3 O are now 2.28 to 2.63 Å away), and lies 0.7 Å off the site. At a charge of −2, with two unpaired electrons and 64% of the atoms' spin on one N, it has 1 N at 1.28 Å, where Al had 1 N at 1.82 Å and 3 O at 1.84 to 1.86 Å (of which 3 O are now 2.42 to 2.51 Å away), and lies 0.8 Å off the site, and one Al atom has moved 1.5 Å towards the defect's site. At a charge of −3, with one unpaired electron and 68% of the atoms' spin on one N, it has 1 N at 1.37 Å, where Al had 1 N at 1.82 Å and 3 O at 1.84 to 1.86 Å (of which 3 O are now 2.38 to 2.66 Å away), and lies 0.9 Å off the site, and one Al atom has moved 1.5 Å towards the defect's site.", "These energies put the crystal 52 meV per atom above its competing phases of other formulas, so it is taken as level with them, which narrows the chemical potentials' range or fixes them.", "At a charge of −1 the defect can capture a hole from the valence-band top, which frees 3.24 eV. The atoms then move, by 2.3 amu^½ Å in mass-weighted distance, and give 1.62 eV to phonons, so the emission peaks at 1.62 eV. Of that relaxation, 0.42 eV is the correction for the cell's size, mostly for the ions' polarisation beyond it. The motion and its forces are only those within the cell. By the forces that set off that motion, the phonons' mean energy is 97 meV, and so the Huang–Rhys factor is 17. That makes the band 0.93 eV wide at half its height in the cold, and 0.96 eV at 300 K. The two states' parabolas cross 0.41 eV up, which is the classical barrier to capture without light. Any error in HSE06's gap passes into these energies. Stiff modes rule the phonons' mean energy, so the Huang–Rhys factor is a lower bound. The hole is taken from its band's edge, though by this method it first traps itself in this crystal, by 1.18 eV, which would lower the zero-phonon line by as much. In our tests in GaN, this method's emission peaks were 0.15 to 0.9 eV too low.", "That near the conduction-band bottom, and at so high a charge, (−3/−4) may not lie in the gap at all, given the error of the correction for the cell's size.", "A separate search, for the crystal's doping limits, found this defect lower, with a formation energy at the valence-band top of 22.65 eV at a charge of −4, 27.73 eV at −5 and 33.47 eV at −6, though perhaps on another site. So a stable charge or a level may be missing or wrong here.", "With the Fermi level at the valence-band top, the formation energy is 7.47 eV at a charge of +2. By these runs that charge is never stable, and in a larger cell the defect may not keep it.", "N₂ and O₂ are taken as no richer than at 1000 K and 1 bar, and all else is at 0 K. With the Fermi level less than 0.03 eV below the conduction-band bottom its energy is below zero, so it would form until it had pushed the Fermi level back. No growth is in equilibrium with so unstable a crystal. Its own atoms' chemical potentials are on average 0.05 eV higher than those that are used, and one element's may be many times that, which would shift the formation energies, but not the levels.", "The size correction reaches 3.8 eV, so the energy at a charge of −3 and −4 is less sure. By this method, the last hole at a charge of +1 is bound hardly more deeply, if at all, than one that traps itself in the perfect crystal, which gains 1.18 eV with its self-interaction avoided. So it may belong or pass to the host, and that charge may not be stable. The charge −2 is stable by only 0.04 eV, which is within this method's error, so it may not be stable at all. Its structure at a charge of −4 isn't described here, and may differ by bonds that are broken or made. Each charge's spin was chosen at a k-point that splits degenerate levels, and in PBEsol unless another came close there, so a higher one may be the true one. Only the nearest neighbours are listed, so longer bonds may be left out. HSE06 often makes so wide a gap too narrow, by a few tenths of an eV or, in the widest, by over 2 eV, so levels may lie further from one edge or both than is given, and one just inside the true gap may be missed. The edges' error also passes into the formation energies of charged states, and of those with a shallow or localised carrier."], "on_the_method": {"known_error": "This sort of defect wasn't checked systematically, but donors' levels deeper than 0.1 eV were 0.4 eV from measured ones on average, and anion vacancies' 0.6 eV; formation energies were 0.5 eV off for Schottky and Frenkel pairs, nearly all in halides, and a like calculation of neutral oxygen vacancies was 0.8 eV off."}}, "run_times": {"this_property": ["Our DFT code, r²SCAN single point (41 atoms, 36 k-points): 31 s on 4 vCPUs (Intel Xeon 6975P-C).", "Our DFT code, HSE06 single point with band energies (41 atoms, 16 k-points, bands at 2 k-points): 3.2 min on 16 vCPUs (AMD EPYC).", "Our DFT code, r²SCAN single point with band energies (41 atoms, 54 k-points, bands at 4 k-points): 38 s on 4 vCPUs (AMD EPYC 9R45).", "Our DFT code, r²SCAN DFPT Γ-point phonons, permittivity and Born charges with their ground state (41 atoms, 36 k-points, further k-points of its own for the field's response): 2.4 min on 16 vCPUs (AMD EPYC).", "pydefect, finite-size charge corrections, 33 runs: 2 to 3 s each on 4 vCPUs, summing to 72 s.", "Its runs, timed or not, include those on the perfect crystal, and any on an element, but not those behind its hull of competing phases."]}}